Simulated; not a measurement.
{"formula": "AlPO4", "space_group": "P-1", "property": "refractive index and optical absorption", "method": {"name": "r²SCAN by independent particles, moved to HSE06's gap, without excitons, local fields, phonons or spin–orbit coupling", "program": "dft", "known_error": "In our tests on 54 crystals with direct gaps over 1.2 eV, it missed the refractive index measured below the gap by 3% on average, while Abbe numbers were about a quarter too high, and absorption near the edge was often only half the measured."}, "notes": ["The onsets share the error of HSE06's gap. In our tests on 19 crystals other than halides to which it gave over 6 eV, HSE06 missed the measured gap, mostly an edge of absorption, by 0.65 eV on average, and was usually too narrow.", "The remaining notes are on the crystal's structure and ground state.", "The measured crystal that matches it was made under high pressure, and may be only metastable at normal pressure.", "A real form can lie above another if it is made at high pressure or temperature. DFT can also misrank two forms, as r²SCAN puts rutile above anatase, and hcp Co above bcc.", "The gap in r²SCAN is typically 20 to 30% too narrow, by our tests."], "caution": "The crystal's structure or ground state is in some doubt; see the notes after the results.", "values": {"refractive_index_at_long_wavelengths": 1.63, "electronic_permittivity": 2.64, "refractive_index_at_589_nm": 1.64, "refractive_index_at_589_nm_by_polarisation": {"at 33° from c": 1.62, "at 49° from b": 1.64, "at 41° from b": 1.65}, "birefringence_at_long_wavelengths": 0.025, "birefringence_at_589_nm": 0.026, "abbe_number": 95, "onset_of_direct_absorption_at_1_per_μm_eV": 8.6, "onset_above_band_gap_eV": 0.89, "onset_of_direct_absorption_at_10_per_μm_eV": 9.47, "direct_absorption_at_589_nm_per_μm": 0, "efficiency_of_an_ideal_solar_cell_0.5_μm_thick_by_direct_absorption_percent": 0.0}, "measured": ["Measured on AlPO4 (P3221): electronic permittivity 2.35 (along c, optical value quoted from Weber's handbook).", "Measured on AlPO4 (P3221): electronic permittivity 2.32 (in the basal plane, optical value quoted from Weber's handbook).", "Measured on AlPO4 (berlinite, P3121): refractive index 1.524 (mean of ordinary and extraordinary indices, wavelength not clearly stated).", "Measured on AlPO4 (berlinite): refractive index 1.529 (at 589 nm, single tabulated index)."], "structure": {"cell": {"a": 6.139, "b": 7.528, "c": 8.595, "alpha": 98.13, "beta": 104.67, "gamma": 102.09}, "sites": [["Al", "2i", 0.0172, 0.1995, 0.4795], ["Al", "2i", 0.238, 0.8102, 0.0812], ["Al", "2i", 0.4682, 0.3953, 0.7109], ["P", "2i", 0.0093, 0.5069, 0.7599], ["P", "2i", 0.2002, 0.0961, 0.8436], ["P", "2i", 0.4773, 0.1981, 0.3699], ["O", "2i", 0.0532, 0.3584, 0.345], ["O", "2i", 0.0621, 0.0315, 0.6551], ["O", "2i", 0.0671, 0.199, 0.9325], ["O", "2i", 0.1377, 0.3809, 0.6736], ["O", "2i", 0.1711, 0.593, 0.928], ["O", "2i", 0.2242, 0.6222, 0.2337], ["O", "2i", 0.2617, 0.9368, 0.9158], ["O", "2i", 0.2803, 0.8059, 0.5387], ["O", "2i", 0.3429, 0.0204, 0.2494], ["O", "2i", 0.3558, 0.2304, 0.5119], ["O", "2i", 0.4391, 0.2331, 0.8509], ["O", "2i", 0.4781, 0.366, 0.2879]], "relaxed_in": "r²SCAN", "starting_structure": "a measured one from the Crystallography Open Database"}, "ground_state": {"method": "r²SCAN", "program": "dft", "energy_above_hull_meV_per_atom": 39, "magnetic_order": "none"}, "notes_on_the_results": {"notes": ["Every transition is moved up by 1.19 eV, which makes the least direct gap 7.86 eV, as in HSE06. The band gap in HSE06 is 7.70 eV, and without phonons nothing is absorbed between the two.", "The transition across r²SCAN's least direct gap, at Γ, is weak: its Kane energy 2|p|²/m is 0.10 eV, as a mean over polarisations. That is summed over the 2 transitions within about 0.03 eV of the lowest. The first transition at that point whose mean Kane energy is 1 eV or more lies 0.78 eV higher.", "Direct absorption that is under 1 per μm, but can still matter in a thick piece, begins at the least direct gap of 7.86 eV.", "Some polarisation reaches 1 per μm at 8.47 eV, and at 8.75 eV all of them do, a spread of 0.28 eV. The first polarisation lies at 45° from c and the last at 49° from c, 89° apart.", "Up to 15 eV, the mean ε₂, smoothed by 0.1 eV, has a peak of 3.6 at 12.5 eV.", "The remaining notes are on the crystal's structure and ground state.", "The crystal lies 39 meV per atom above another structure of this formula, a measured one (COD 9010367) in space group P3_121."]}, "run_times": {"this_property": ["HSE06 single point with band energies (36 atoms, 18 k-points, bands at 7 k-points): 35 s on 16 vCPUs (AMD EPYC).", "r²SCAN single point with independent-particle optics (36 atoms, 60 k-points, 196 bands, k·p interpolation between the k-points): 79 s on 16 vCPUs (Intel Xeon).", "r²SCAN single point with independent-particle optics (36 atoms, 60 k-points, 1 k-point for the optics, 69 empty bands): 32 s on 16 vCPUs (Intel Xeon).", "Together these used 39 vCPU-minutes."]}}